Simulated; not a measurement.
{"fragment": "HI", "formula": "HI", "covered_by": "tmm*, 3 in the cell, or 2.9 a nm²", "abbreviations": {"tmm": "trimethylenemethane, C4H6"}, "face": "Ru(0001)", "about": "Part of a network of reactions for the thermal atomic layer deposition of Ru on itself. The slab was cut from the crystal at rev-vdW-DF2's lattice (a = 2.711, c = 4.276 Å), and is 6.4 Å thick, with its lowest 50% of atoms held. In rev-vdW-DF2's tests of this slab with Cl, CO and an adatom, a finer k-mesh than the energies' moved an energy of adsorption by up to 0.01 eV (0.5%), a wider cell (where the site was the same) by 0.01 eV (0.6%), and more held layers by 0.07 eV (3.3%), where the percentages are of those energies' mean size.", "method": "Plane-wave PAW DFT in our DFT code. rev-vdW-DF2 made the structures and vibrations, from starts that learned potentials proposed, and r²SCAN+rVV10, optB88-vdW and RPBE are single points on those structures. optB88-vdW is close kin to rev-vdW-DF2, so their agreement shows little. RPBE has no dispersion, so it binds large fragments too weakly, to the slab and to each other. A star marks what is adsorbed. Energies are electronic, with no zero-point energy unless they say so. PET-MAD ran with D3 dispersion. The slab is Ru64, with its lowest 32 atoms held, in a cell of 1.02 nm² by 25 Å, with a dipole correction. Its k-mesh is 2×2 shifted for structures and 3×3 shifted for energies, which are extrapolated from a Gaussian smearing of 0.2 eV. Each energy had a search for lower electronic states. rev-vdW-DF2's also tested for a magnet, and the other methods have spin only where it found one. In a bond or a structure the slab's atoms are marked (s) and the layer's (l), and z is from the slab's highest atom under the layer alone. Atoms count as bonded within 1.22 times the sum of their covalent radii plus 0.1 Å, and hollows of different stacking aren't told apart. Wavenumbers are with the slab held still, so by the reduced mass the stretch of a bond to one of its atoms is too low, by up to about half where that atom is much the lighter. The layer is held still too, so the stretch of a heavy atom's bond to one of its light atoms can be several times too low. The layer's copies are spectators, and whatever the equation names is added to them. Every structure has that same count, which stay whole on the slab but are arranged anew, and its energy is taken against the layer alone, as its own search arranged it, which needn't be the lowest way. What is added can squeeze the spectators into the rest of a small cell, which can cost more than on a wide face at this coverage. Only a metal atom that is added, bare or in a complex, may bond to spectators, and not if one of its ligands is their like. Any other bond to one counts as another species, and so as another step. Whether such a layer would form, or last at a process's temperature, isn't tested here.", "the_layer_alone_in_rev-vdW-DF2": {"copies_by_their_bonds": {"C to 1 Ru (×3)": 2, "C to 1 Ru (×4)": 1}}, "known_errors": ["Against 9 binding energies of H, O and small molecules on Ru, Rh and Ir, derived from measurements, the mean absolute error was 0.33 eV (29% of the mean size) in rev-vdW-DF2, 0.49 (43%) in r²SCAN+rVV10, 0.33 (29%) in optB88-vdW and 0.29 (25%) in RPBE. In rev-vdW-DF2, all of them were too strong. RPBE's error is mostly that of NH₃ and two alkanes, which it binds too weakly or not at all. In rev-vdW-DF2, 7 differences between them of over 0.2 eV (0.61 on average) were 25% off, and 100% had the right sign. So rev-vdW-DF2 missed our pass mark (0.2 eV and 25%, with differences under 50% off and 85% right in sign). Trends between faces are barely tested. No measured case had a halogen, a precursor or a large ligand, or was on Mo or a compound.", "That check is of clean faces. Among spectators only two values were checked, water's binding among O on Ru and CO's barrier to burning among O on Rh (with 0.44 of a layer, against the measured 0.5), and the mean absolute error was 0.18 eV (20% of the mean size) in rev-vdW-DF2, 0.33 (37%) in r²SCAN+rVV10, 0.18 (21%) in optB88-vdW and 0.27 (30%) in RPBE. These are too few for a pass.", "A lower arrangement may exist. A fragment that is no step's reactant has seldom had such a start.", "Of 161 random states and tops on covered faces, a search twice as long from another seed found one lower by over 0.1 eV for 29 (18%), by 1.12 eV at most, and only a higher one for 25. It found one for 1 of the 2 that had none.", "In 14 random cases with no spin in the narrower cells, VASP's r²SCAN+rVV10 gave the saddles' heights over their two ends within 0.008 eV of this program's on average (1.0% of their mean size), and 0.04 eV at worst."], "search": "The learned potential PET-MAD relaxed 72 starts, and then 48 changes to the lowest. Some were set aside, as it broke up (19 starts); two spectators came within bonding distance (1 start). Another learned potential relaxed the lowest again. DFT relaxed 5 of the proposed structures.", "reaction": "HI(g) → HI*", "its_energy_eV": {"covered": {"rev-vdW-DF2": -0.2, "r²SCAN+rVV10": -0.24, "optB88-vdW": -0.25, "RPBE": 0.07, "range": "0.32 eV, 168% of their mean size (0.05 eV without RPBE)", "signs": "differ, but only by RPBE's"}, "clean": {"rev-vdW-DF2": -0.78, "r²SCAN+rVV10": -0.9, "optB88-vdW": -0.77, "RPBE": -0.17}}, "rise_from_the_clean_face_eV": {"rev-vdW-DF2": 0.57, "r²SCAN+rVV10": 0.66, "optB88-vdW": 0.51, "RPBE": 0.25, "range": "0.41 eV, 82% of their mean size (0.15 eV without RPBE)", "signs": "agree"}, "in_rev-vdW-DF2": {"bonded": "it lies clear of the slab", "bonded_on_the_clean_face": "I to 1 Ru", "bonds_to_the_slab_Å": "none, and the nearest contact is 4.59 Å", "own_bonds_Å": {"I1–H2": 1.63}, "bader_charge_e": -0.0, "bader_charges_e": {"I1": 0.04, "H2": -0.04}, "work_function_eV": {"the_layer_alone": 4.04, "with_it": 4.2}, "wavenumbers_cm-1": "9 12 29 99 174 2174", "to_the_nearest_spectators_Å": ["H2–C(l) 2.68", "I1–H(l) 3.66", "I1–H(l) 4.06"], "structure_Å": "I1 0.00 0.00 5.46; H2 -0.85 -0.91 4.41; C(l) -0.77 -2.12 2.02; H(l) 1.77 1.36 2.56; H(l) -0.75 2.77 2.59"}, "notes": ["HI* is bound differently on the clean face (I to 1 Ru), so the two faces' values are of unlike states."], "doubts": ["Some of these results are doubtful; see the notes after them."], "notes_on_the_results": {"doubts": ["In rev-vdW-DF2 2 of 3 starts of HI* on the clean face didn't stay as they were. The lowest of those became H* + I*, 2.30 eV below the given state, which may be short-lived."]}, "run_times": ["a search for a fragment's layers with the learned potential PET-MAD (124 atoms): 1,843 s on 16 vCPUs (AMD EPYC).", "anneals by molecular dynamics, and relaxations with a learned potential, and not DFT (94 atoms): 102 s on one shared H100.", "relaxations with a learned potential, and not DFT, 2 runs (94 to 96 atoms): 1 to 2 s each on one shared H100.", "rev-vdW-DF2 relaxation of a slab in our DFT code, 9 runs (94 to 96 atoms): 94 to 461 s each on 16 vCPUs (AMD EPYC, Intel Xeon).", "rev-vdW-DF2 single point on a slab in our DFT code, with a search for lower electronic states, 3 runs (94 to 96 atoms): 31 to 885 s each on 16 vCPUs (AMD EPYC, Intel Xeon).", "a search for a fragment's poses with the learned potential PET-MAD (66 atoms): 152 s on 16 vCPUs (AMD EPYC).", "a search for a fragment's poses among spectators with the learned potential PET-MAD (96 atoms): 502 s on 16 vCPUs (Intel Xeon).", "r²SCAN+rVV10 single point on a slab in our DFT code, with a search for lower electronic states, 2 runs (94 to 96 atoms): 135 to 227 s each on 16 vCPUs (AMD EPYC, Intel Xeon).", "optB88-vdW single point on a slab in our DFT code, with a search for lower electronic states, 2 runs (94 to 96 atoms): 52 to 70 s each on 16 vCPUs (AMD EPYC).", "RPBE single point on a slab in our DFT code, with a search for lower electronic states, 2 runs (94 to 96 atoms): 39 to 76 s each on 16 vCPUs (AMD EPYC, Intel Xeon).", "rev-vdW-DF2 force constants of an adsorbate by finite differences in our DFT code (96 atoms): 226 s on 16 vCPUs (Intel Xeon)."]}